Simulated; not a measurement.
{"formula": "Ba2PrNbO6", "space_group": "R-3", "property": "orbital make-up of the electronic states", "method": {"name": "r²SCAN, with Löwdin's projections of the states", "program": "our DFT code", "known_error": "In our tests on 61 crystals, our DFT code and VASP agreed within 0.05 eV on a centre and 1 point on a share nine times in ten, but another choice of orbitals often changes a share by 10 to 60% of itself, and typically moves a centre by 0.1 eV, or by 0.3 for an early metal's d and 0.7 for a metal's p."}, "notes": ["Our DFT code projects the states on free atoms' orbitals, made orthogonal by Löwdin's method, and our own script averages over energy, so counts and shares are approximate.", "A shell's centre is the mean energy of the middle 80% of its filled states, over all its element's atoms, and its marks are the means around their 10% and 90% points. Its count includes its share of the bonds, so a formally empty shell has one too.", "What a shell has below the lowest energy that is counted, as in the 2s bands of N, O and F, is left out, so its count can be short.", "Energies are from the valence-band top, and states are counted down to −12 eV, or −17 for Ba 5p. A shell may have gaps between its marks, so its centre is a mean and needn't be a level. Weight in a distant band can pull a mark far out, and the centre too.", "The shares of the highest filled and the lowest empty state are means over any states that are degenerate with them. Those within 0.3 eV can differ, since a flatter band nearby can outweigh that state.", "The rest of the states lies in shells that aren't named, such as most elements' outer s, or in no orbital, as between the atoms. Most metals' empty p shells aren't projected on, so their neighbours' counts and shares take in part of that weight.", "The empty d shell of Ba is projected on for the shares, and not for the counts.", "The d shells of Ba and Pr are wide enough to take in part of the neighbours' states, so their weight in the filled states can be too high.", "These states are calculated without spin–orbit coupling, which would split Ba 5p.", "The remaining notes are on the crystal's structure and ground state.", "Pr is calculated as trivalent, with its 4f electrons held in the core, so their moment and levels are left out. Its PAW file is pslibrary's, regenerated with an added f projector that was set by agreement with VASP.", "The gap in r²SCAN is usually too narrow, but the 4f levels that are left out, above all Pr's and Tb's, can really lie inside a wide gap, and make the real one narrower still."], "values": {"filled_shells": {"Ba 5p": {"electrons_per_atom": 5.9, "centre_eV": -10.66, "lower_mark_eV": -10.9, "upper_mark_eV": -10.1}, "Pr 5d": {"electrons_per_atom": 1.4, "centre_eV": -2.13, "lower_mark_eV": -5.3, "upper_mark_eV": -0.7}, "Nb 4d": {"electrons_per_atom": 2.5, "centre_eV": -2.97, "lower_mark_eV": -3.6, "upper_mark_eV": -2.4}, "O 2p": {"electrons_per_atom": 5.0, "centre_eV": -1.44, "lower_mark_eV": -3.2, "upper_mark_eV": -0.2}}, "shares_within_0.3_eV_of_the_valence_band_top_percent": {"O 2p": 94, "Ba 5d": 2, "the rest": 3}, "shares_within_0.3_eV_of_the_conduction_band_bottom_percent": {"Nb 4d": 57, "Pr 5d": 25, "Ba 5d": 8, "O 2p": 8, "the rest": 3}, "shares_of_the_highest_filled_state_percent": {"O 2p": 96, "Ba 5d": 2, "the rest": 2}, "shares_of_the_lowest_empty_state_percent": {"Nb 4d": 61, "Pr 5d": 26, "Ba 5d": 8, "O 2p": 3, "the rest": 3}}, "structure": {"cell": {"a": 6.133, "c": 14.796}, "sites": [["Ba", "6c", 0, 0, 0.252], ["Pr", "3a", 0, 0, 0], ["Nb", "3b", 0, 0, 0.5], ["O", "18f", 0.0319, 0.458, 0.2444]], "relaxed_in": "r²SCAN", "starting_structure": "a calculated one from the Materials Project"}, "ground_state": {"method": "r²SCAN", "program": "our DFT code", "energy_above_hull_meV_per_atom": 0, "magnetic_order_without_4f_moments": "none"}, "notes_on_the_results": {"notes": ["The highest energy at which Ba 5p holds most of the states is −10.46 eV, and the next band begins 6.65 eV above that."]}, "run_times": {"this_property": ["Our DFT code, r²SCAN single point with density of states, 2 runs (10 atoms, 5×5×5 k-mesh, 11×11×11 k-mesh for the density of states): 12 to 14 s each on 16 vCPUs (AMD EPYC).", "Of these, the runs added for the analysis of the shells (methods run: r²SCAN) used 3.7 vCPU-minutes.", "Of these, the runs added for the analysis of the band edges (methods run: r²SCAN) used 3.2 vCPU-minutes.", "A calculation may also rest on runs that weren't added for it."]}}